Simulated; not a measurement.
{"formula": "Mn3InC", "space_group": "Pm-3m", "property": "magnetic ground state among collinear orders", "method": {"name": "r²SCAN", "program": "dft", "known_error": "On metals of V to Ni other than oxides and halides in our tests, it told rightly whether a magnet has a net moment or is an antiferromagnet in 82 of 96, made strong magnets' net moments 14% too large on average, and gave moments to 13 of 22 that have no magnetic order. Its competing phases and elements may have used one too. Put on one zero, their energies agreed within 0.13 meV per atom in nine of ten, but about one magnetic run in fifty ended in another state."}, "notes": ["The moments are spins alone, and a site's is that within a sphere whose radius is about 0.4 of its atom's shortest bond.", "r²SCAN can give a metal moments that are too large, or that the real one lacks, and can choose the wrong order.", "r²SCAN's large moments on Mn made several metals' volumes over 5% too large in our tests."], "caution": "Some of these results are doubtful; see the notes after them.", "structure": {"cell": {"a": 4.085}, "sites": [["Mn", "3c", 0, 0.5, 0.5], ["In", "1a", 0, 0, 0], ["C", "1b", 0.5, 0.5, 0.5]], "relaxed_in": "r²SCAN", "starting_structure": "a calculated one from the Materials Project"}, "values": {"magnetic_order": "antiferromagnetic", "kind_of_order_is_decided_in_this_method": false, "net_moment_μB_per_formula_unit": 0.0, "site_moments_μB": {"Mn": [3.19, -3.19, 2.91, -2.91], "In": [0.06, -0.06], "C": [0.11, -0.11]}, "list_of_orders": [{"order": "parallel spins", "energy_meV_per_magnetic_atom": 0}, {"order": "the ground state's order (spins opposed in 1/3 of the Mn–Mn pairs at 2.88 Å and 1/3 of the bridged Mn–Mn pairs at 4.07 Å)", "energy_meV_per_magnetic_atom": 6.5}, {"order": "spins opposed in half of the Mn–Mn pairs at 2.88 Å and all of the bridged Mn–Mn pairs at 4.07 Å", "energy_meV_per_magnetic_atom": 39}]}, "ground_state": {"method": "r²SCAN", "program": "dft", "energy_above_hull_meV_per_atom": 0}, "notes_on_the_results": {"notes": ["By their coarse meshes of k-points, the list's energies can be several meV off.", "The magnetic order is undecided, since the lowest states are too close to rank with confidence. One of them has a net moment of 9.9 μB per formula unit, and the values are for another. Spins are opposed in 1/3 of the Mn–Mn pairs at 2.89 Å and in 1/3 at 4.09 Å. The spins form (100) layers 2.0 Å apart, two up and two down.", "This is the lowest state found from five collinear starts. The list's distances and energies, per Mn, are from rougher runs with fewer k-points, on the structure relaxed from parallel spins. With the two compared states relaxed and with the full k-points, this state lies 0.8 meV per Mn below parallel spins. The list leaves out further states, from +59 up.", "In its magnetic order, a distortion strains the crystal by up to 1.9% and shifts atoms by up to 0.02 Å, which is averaged out in the structure that is given."]}}